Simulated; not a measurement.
{"formula": "LiCrGe2O6", "space_group": "C2/c", "property": "relaxed structure and formation energy", "method": {"name": "r²SCAN+U (U = 1 eV on Cr)", "program": "dft", "known_error": "On oxides and halides with a U in our tests, it missed measured formation enthalpies by 0.03 eV per atom and volumes by 1% on average. Its competing phases and elements may have used any of our builds. Put on one zero, their energies agreed within 0.13 meV per atom in nine of ten, but about one magnetic run in fifty ended in another state."}, "notes": ["The hull is built from a list of measured and predicted phases of these elements, in the same method. Most of those were relaxed by a learned potential and then loosely by DFT, which in a few left the potential's cell as it was.", "The energies of the metals with a U, and of O₂, F₂ and Cl₂, each have a shift that is fitted to measured formation enthalpies.", "A label such as O1 counts that element's sites, in the structure's order.", "The formation energy is relative to bcc Li, Cr's fitted energy, diamond Ge and O₂'s fitted energy.", "A real form can lie above another if it is made at high pressure or temperature. DFT can also misrank two forms, as r²SCAN puts rutile above anatase, and hcp Co above bcc.", "In our tests on oxides, the gap in r²SCAN with a U missed measured ones by 0.5 eV on average, and was about as often too wide as too narrow.", "r²SCAN+U can choose the wrong magnetic order, or give one to a crystal that really has none."], "caution": "Some of these results are doubtful; see the notes after them.", "values": {"formation_energy_eV_per_atom": -2.1, "energy_above_hull_meV_per_atom": 43, "band_gap_eV": 3.06, "gap_is_direct": false, "least_direct_gap_eV": 3.2, "density_g_per_cm3": 4.47, "volume_Å3_per_atom": 11.15, "magnetic_order": "ferromagnetic", "kind_of_order_is_decided_in_this_method": false, "net_moment_μB_per_formula_unit": 3.0, "dimensions_of_bonding": 3, "is_polar": false, "nearest_neighbours_Å": {"Ge–O": 1.71, "Cr–O": 1.91, "Li–O": 2.1}, "neighbours": {"Li": "6 O (2 at 2.10, 2 at 2.19 and 2 at 2.45 Å)", "Cr": "6 O (2 at 1.91, 2 at 2.03 and 2 at 2.05 Å) [CrO₆ octahedron, angles 80 to 106°]", "Ge": "4 O at 1.71 to 1.77 Å [GeO₄ tetrahedron, angles 100 to 114°]", "O1": "1 Ge at 1.76 Å, 2 Cr at 2.03 and 2.05 Å and 1 Li at 2.10 Å", "O2": "2 Ge at 1.75 and 1.77 Å (131° apart) and 1 Li at 2.19 Å", "O3": "1 Ge at 1.71 Å, 1 Cr at 1.91 Å (Ge–O–Cr 145°) and 1 Li at 2.45 Å"}, "shortest_distances_of_other_pairs_Å": {"Li–Ge": 3.01, "Li–Cr": 3.1, "Cr–Cr": 3.12, "Ge–Ge": 3.2, "Cr–Ge": 3.22}, "lowest_mixture_of_other_formulas": [{"formula": "LiCrGeO4", "space_group": "Imma", "share_of_atoms": 0.7, "formation_energy_eV_per_atom": -2.239, "structure_is_from": "Alexandria"}, {"formula": "GeO2", "space_group": "P4_2/mnm", "share_of_atoms": 0.3, "formation_energy_eV_per_atom": -1.917, "structure_is_from": "the Materials Project"}], "energy_above_that_mixture_meV_per_atom": 43}, "measured": ["Measured on LiCrGe2O6 (P21/c): volume 10.79 Å³/atom (295 K, diffraction)."], "structure": {"cell": {"a": 10.106, "b": 8.607, "c": 5.497, "beta": 111.09}, "sites": [["Li", "4e", 0, 0.2251, 0.25], ["Cr", "4e", 0, 0.5859, 0.25], ["Ge", "8f", 0.2092, 0.0953, 0.7497], ["O", "8f", 0.1039, 0.4094, 0.1415], ["O", "8f", 0.138, 0.0282, 0.4248], ["O", "8f", 0.1414, 0.2802, 0.7077]], "relaxed_in": "r²SCAN+U (U = 1 eV on Cr)", "before_relaxation": {"source": "a calculated one from the Materials Project", "space_group": "C2/c", "cell": {"a": 10.126, "b": 8.552, "c": 5.485, "beta": 111.21}, "sites": [["Li", "4e", 0, 0.2242, 0.25], ["Cr", "4e", 0, 0.5854, 0.25], ["Ge", "8f", 0.2103, 0.0953, 0.7517], ["O", "8f", 0.1029, 0.4086, 0.1421], ["O", "8f", 0.1383, 0.0315, 0.4231], ["O", "8f", 0.1432, 0.2819, 0.7144]]}}, "notes_on_the_results": {"notes": ["A learned potential took the relaxation's first steps, and DFT finished it. Its relaxation looked for no distortion of lower symmetry, except any that an order of spins or orbitals brings. A separate calculation of its harmonic phonons, in the same method, gave an imaginary mode. That may mean that the crystal would distort at 0 K, but in a metal or a magnet it can also be only an error of that calculation. These values are for the structure as given.", "Through its 6 O, Li shares edges with 3 Cr and 2 Ge, and corners with 4 Ge. Through its 6 O, Cr shares edges with 3 Li and 2 Cr, and corners with 6 Ge. Through its 4 O, Ge shares an edge with 1 Li, and corners with 2 Li, 3 Cr and 2 Ge (Ge–O–Ge 131°).", "Another structure of this formula, a measured one (COD 2016855) in space group P2_1/c, lies 14 meV per atom below the crystal. That structure has a formation energy of −2.113 eV per atom and 10.9 Å³ per atom, and is listed with 40 atoms in its primitive cell. On its own mesh of k-points, that structure's gap is 3.1 eV in r²SCAN+U (a full calculation may find another magnetic order, and a gap that differs by about 1 eV).", "The relaxed crystal is itself among the listed phases, one from the Materials Project, and the Materials Project or the COD lists a sample in its space group.", "The magnetic order is undecided, since the lowest states are too close to rank with confidence.", "The gap depends on the order: in r²SCAN+U and on the same k-points, another state, with opposed spins and no net moment, has a gap that is 0.12 eV wider.", "Occupations of the d shells' natural orbitals, out of 1 for each spin, with U = 1 eV on Cr: Cr, majority 0.98 × 3, 0.29, 0.28 and minority 0.23, 0.22, 0.09 × 2, 0.08.", "The band gap is indirect, from the zone-boundary point k = (0.5, 0.5, 0) to a point near k = (0.05, 0, −0.45). Both edges of the gap belong to the majority spin. The least direct gap within one spin lies at a point near k = (0.33, 0.34, 0.25). Here k is in the reciprocal axes of the conventional cell."]}, "run_times": {"relaxation_and_ground_state": ["r²SCAN+U single point, 8 runs (20 atoms): from 11 s (45 k-points, light settings) to 21 s (45 k-points, spin-polarised, light settings) on 4 vCPUs (AMD EPYC), summing to 2.2 min.", "r²SCAN+U single point, 14 runs (spin-polarised): from 10 s (20 atoms, 80 k-points, light settings) to 2.0 min (80 atoms, 64 k-points) on 16 vCPUs (AMD EPYC), summing to 6.2 min.", "r²SCAN+U relaxation (20 atoms, 36 k-points, spin-polarised, 6 steps): 12 s on 16 vCPUs (AMD EPYC).", "r²SCAN+U single point with band energies, 3 runs (20 atoms, 256 k-points, spin-polarised): from 22 s (bands at 34 k-points) to 30 s (bands at 78 k-points) on 16 vCPUs (AMD EPYC), summing to 75 s.", "Together these used 2.2 vCPU-hours."]}}